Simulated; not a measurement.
{"formula": "LaRhPdSb2", "space_group": "P4/nmm", "property": "plasma frequency and Fermi velocity", "method": {"name": "r²SCAN", "program": "The DFT code and BoltzTraP2 26.3.1", "known_error": "In our tests on 28 metals, its plasma frequencies missed the measured ones by 13% in the median and were mostly too high, most of all in the magnets Fe and FeSn, at 1.7 and 2.6 times the measured."}, "notes": ["BoltzTraP2 interpolated the bands from 228 irreducible k-points. The sums over the Fermi surface are at 300 K, without spin–orbit coupling. The plasma frequency is Drude's, unscreened. All electrons are taken to have one mean free path λ, which isn't calculated. Correlations that make electrons heavier are left out."], "values": {"plasma_frequency_eV": 4.17, "rms_fermi_velocity_1e5_m_per_s": 5.92, "resistivity_times_mean_free_path_1e-16_ohm_m2": 18.2, "lowest_plasma_frequency_eV": 2.73, "highest_plasma_frequency_eV": 4.72, "resistivity_times_mean_free_path_along_best_axis_1e-16_ohm_m2": 14.4, "resistivity_times_mean_free_path_along_worst_axis_1e-16_ohm_m2": 38.4}, "structure": {"origin_choice": 2, "cell": {"a": 4.625, "c": 10.421}, "sites": [["La", "2c", 0.25, 0.25, 0.2466], ["Rh", "2c", 0.25, 0.25, 0.6157], ["Pd", "2a", 0.75, 0.25, 0], ["Sb", "2b", 0.75, 0.25, 0.5], ["Sb", "2c", 0.25, 0.25, 0.8642]], "relaxed_in": "r²SCAN", "starting_structure": "a calculated one from the Open Quantum Materials Database"}, "ground_state": {"method": "r²SCAN", "program": "dft", "energy_above_hull_meV_per_atom": 0, "magnetic_order": "none"}, "notes_on_the_results": {"notes": ["The plasma frequency is 4.72 eV in the ab plane and 2.73 along c, with a root mean square of 4.17. On their own k-mesh, these sums have 0.42 states per eV and atom at the Fermi level.", "The resistivity times λ is 14.4 × 10⁻¹⁶ Ω m² in the ab plane and 38.4 along c, with a harmonic mean of 18.2."]}, "run_times": {"this_property": ["r²SCAN single point with band energies (10 atoms, 196 k-points, bands at 40 k-points): 18 s on 4 vCPUs (AMD EPYC).", "r²SCAN single point with band energies, 4 runs (10 atoms, 196 k-points): from 10 s (bands at 105 k-points) to 26 s (bands at 320 k-points) on 16 vCPUs (AMD EPYC), summing to 75 s.", "BoltzTraP2, band interpolation and Boltzmann transport, 3 runs (10 atoms, 6 bands): from 4 s (40 irreducible k-points) to 6 s (228 irreducible k-points) on 4 vCPUs (AMD EPYC), summing to 15 s.", "Together these used 22 vCPU-minutes."]}}